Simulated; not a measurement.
{"formula": "C17H12FNO", "space_group": "P-1", "property": "electric field gradients and quadrupole couplings", "method": {"name": "r²SCAN+rVV10", "program": "dft", "known_error": "In our tests on 74 crystals, 83 quadrupole couplings of various elements lay typically 10% from the measured ones, and within 25% four times in five, though small ones can be far off."}, "notes": ["The gradients are for atoms at rest. Vzz is the tensor's principal value of largest size. A coupling is the size of eQVzz/h, for the isotope's tabulated quadrupole moment Q (Stone, IAEA, INDC(NDS)-0833, 2021). A site's number counts its element's sites in the structure's order.", "Our tests had no ²H, and no ¹⁴N in a molecule. Where water or a CH₃, NH₃ or NH₄ group turns, a measured coupling is an average, and can be far smaller.", "The remaining notes are on the crystal's structure and ground state.", "In a crystal of molecules, the gap in r²SCAN+rVV10 was typically 35 to 45% narrower than by G₀W₀ in our tests."], "caution": "Some of these results are doubtful; see the notes after them.", "structure": {"cell": {"a": 5.072, "b": 10.165, "c": 12.456, "alpha": 72.63, "beta": 80.79, "gamma": 81.94}, "sites": [["C", "2i", 0.0512, 0.1421, 0.1379], ["C", "2i", 0.0523, 0.0598, 0.7003], ["C", "2i", 0.0834, 0.9789, 0.8141], ["C", "2i", 0.1114, 0.9862, 0.3605], ["C", "2i", 0.1569, 0.2714, 0.5372], ["C", "2i", 0.2101, 0.1829, 0.1992], ["C", "2i", 0.1907, 0.5039, 0.3181], ["C", "2i", 0.1943, 0.1801, 0.6531], ["C", "2i", 0.2177, 0.5829, 0.2055], ["C", "2i", 0.2389, 0.1041, 0.3114], ["C", "2i", 0.2494, 0.0209, 0.8764], ["C", "2i", 0.3412, 0.536, 0.8256], ["C", "2i", 0.3591, 0.2152, 0.7162], ["C", "2i", 0.3687, 0.6144, 0.713], ["C", "2i", 0.3848, 0.1362, 0.8285], ["C", "2i", 0.3981, 0.4051, 0.3595], ["C", "2i", 0.4507, 0.5613, 0.1361], ["H", "2i", 0.0256, 0.2021, 0.0515], ["H", "2i", 0.0093, 0.5184, 0.3734], ["H", "2i", 0.0596, 0.661, 0.1724], ["H", "2i", 0.1366, 0.9268, 0.4466], ["H", "2i", 0.1622, 0.5512, 0.8826], ["H", "2i", 0.2081, 0.6911, 0.6808], ["H", "2i", 0.2691, 0.959, 0.9629], ["H", "2i", 0.314, 0.2751, 0.162], ["H", "2i", 0.3655, 0.1365, 0.3592], ["H", "2i", 0.4666, 0.3067, 0.6802], ["H", "2i", 0.4374, 0.7103, 0.4961], ["H", "2i", 0.5129, 0.1671, 0.8765], ["O", "2i", 0.0642, 0.7006, 0.4979], ["N", "2i", 0.3831, 0.3225, 0.4731], ["F", "2i", 0.4763, 0.6396, 0.0265]], "relaxed_in": "r²SCAN+rVV10", "starting_structure": "a measured one from the Crystallography Open Database"}, "values": {"sites": {"C1": {"Vzz_1e21_V_per_m2": 2.73, "asymmetry": 0.36}, "C2": {"Vzz_1e21_V_per_m2": 2.7, "asymmetry": 0.21}, "C3": {"Vzz_1e21_V_per_m2": 2.86, "asymmetry": 0.13}, "C4": {"Vzz_1e21_V_per_m2": 2.96, "asymmetry": 0.28}, "C5": {"Vzz_1e21_V_per_m2": 3.24, "asymmetry": 0.57}, "C6": {"Vzz_1e21_V_per_m2": 3.16, "asymmetry": 0.11}, "C7": {"Vzz_1e21_V_per_m2": 2.73, "asymmetry": 0.21}, "C8": {"Vzz_1e21_V_per_m2": 1.91, "asymmetry": 0.73}, "C9": {"Vzz_1e21_V_per_m2": 2.21, "asymmetry": 0.17}, "C10": {"Vzz_1e21_V_per_m2": 3.06, "asymmetry": 0.19}, "C11": {"Vzz_1e21_V_per_m2": 3.1, "asymmetry": 0.29}, "C12": {"Vzz_1e21_V_per_m2": 2.23, "asymmetry": 0.2}, "C13": {"Vzz_1e21_V_per_m2": 3.07, "asymmetry": 0.02}, "C14": {"Vzz_1e21_V_per_m2": 2.71, "asymmetry": 0.17}, "C15": {"Vzz_1e21_V_per_m2": 2.82, "asymmetry": 0.21}, "C16": {"Vzz_1e21_V_per_m2": -2.73, "asymmetry": 0.11}, "C17": {"Vzz_1e21_V_per_m2": -4.34, "asymmetry": 0.97}, "H1": {"Vzz_1e21_V_per_m2": 2.88, "asymmetry": 0.07, "isotope": "2H", "quadrupole_coupling_size_MHz": 0.199, "highest_NQR_line_MHz": 0.153}, "H2": {"Vzz_1e21_V_per_m2": 2.94, "asymmetry": 0.06, "isotope": "2H", "quadrupole_coupling_size_MHz": 0.203, "highest_NQR_line_MHz": 0.156}, "H3": {"Vzz_1e21_V_per_m2": 2.87, "asymmetry": 0.07, "isotope": "2H", "quadrupole_coupling_size_MHz": 0.198, "highest_NQR_line_MHz": 0.152}, "H4": {"Vzz_1e21_V_per_m2": 2.89, "asymmetry": 0.06, "isotope": "2H", "quadrupole_coupling_size_MHz": 0.2, "highest_NQR_line_MHz": 0.153}, "H5": {"Vzz_1e21_V_per_m2": 2.92, "asymmetry": 0.06, "isotope": "2H", "quadrupole_coupling_size_MHz": 0.202, "highest_NQR_line_MHz": 0.155}, "H6": {"Vzz_1e21_V_per_m2": 2.82, "asymmetry": 0.08, "isotope": "2H", "quadrupole_coupling_size_MHz": 0.195, "highest_NQR_line_MHz": 0.15}, "H7": {"Vzz_1e21_V_per_m2": 2.88, "asymmetry": 0.06, "isotope": "2H", "quadrupole_coupling_size_MHz": 0.199, "highest_NQR_line_MHz": 0.152}, "H8": {"Vzz_1e21_V_per_m2": 2.87, "asymmetry": 0.05, "isotope": "2H", "quadrupole_coupling_size_MHz": 0.198, "highest_NQR_line_MHz": 0.151}, "H9": {"Vzz_1e21_V_per_m2": 2.9, "asymmetry": 0.06, "isotope": "2H", "quadrupole_coupling_size_MHz": 0.2, "highest_NQR_line_MHz": 0.153}, "H10": {"Vzz_1e21_V_per_m2": 2.8, "asymmetry": 0.07, "isotope": "2H", "quadrupole_coupling_size_MHz": 0.194, "highest_NQR_line_MHz": 0.149}, "H11": {"Vzz_1e21_V_per_m2": 3.13, "asymmetry": 0.19, "isotope": "2H", "quadrupole_coupling_size_MHz": 0.216, "highest_NQR_line_MHz": 0.172}, "H12": {"Vzz_1e21_V_per_m2": 2.92, "asymmetry": 0.07, "isotope": "2H", "quadrupole_coupling_size_MHz": 0.202, "highest_NQR_line_MHz": 0.155}, "O": {"Vzz_1e21_V_per_m2": -15.1, "asymmetry": 0.32, "isotope": "17O", "quadrupole_coupling_size_MHz": 9.33, "highest_NQR_line_MHz": 2.75}, "N": {"Vzz_1e21_V_per_m2": -6.92, "asymmetry": 0.4, "Vzz_axis": "at 87° to the line to its nearest atom, an H", "isotope": "14N", "quadrupole_coupling_size_MHz": 3.42, "highest_NQR_line_MHz": 2.91}, "F": {"Vzz_1e21_V_per_m2": 27.2, "asymmetry": 0.15}}}, "ground_state": {"method": "r²SCAN+rVV10", "program": "dft", "energy_above_hull_meV_per_atom": 211, "magnetic_order": "none"}, "notes_on_the_results": {"notes": ["By Löwdin's projections, N's p orbital along the axis of Vzz holds 1.59 electrons, and the two across it 1.24 each on average. These counts move charge from anions to cations, so they compare only between sites with like neighbours, and to about 0.03 electron. In our tests such counts followed large changes of a gradient, but not always those of about 10%.", "Where the asymmetry is near 1, Vzz's sign and axis say little.", "The remaining notes are on the crystal's structure and ground state.", "Its volume ends 5% smaller than in the measured structure from which it began. The calculation leaves out thermal and zero-point expansion."]}, "run_times": {"this_property": ["r²SCAN+rVV10 single point with electric field gradients (64 atoms, 80 k-points): 25 s on 16 vCPUs (AMD EPYC).", "r²SCAN+rVV10 single point (64 atoms, 80 k-points): 48 s on 16 vCPUs (AMD EPYC).", "Together these used 19 vCPU-minutes."]}}